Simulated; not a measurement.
{"formula": "La", "space_group": "Fm-3m", "property": "dilute substitutional solute", "of": {"solute": "Al"}, "method": {"name": "r²SCAN supercell, relaxed in a fixed cell and corrected for its strain", "program": "dft", "known_error": "In pure non-magnetic metals, plain r²SCAN missed 22 measured heats of solution by 0.13 eV on average and up to 0.5, 32 changes of volume by 0.6 Å³ and up to 3.8, with transition metals' the worst, and 18 bindings with a vacancy by 0.07 eV and up to 0.2, and all three heats at saturation were 0.3 to 0.7 eV too high."}, "notes": ["Those differ slightly, which adds to the error of any difference between the runs, and can by itself fail a check.", "One atom of Al took the place of one of La in a supercell of 48 atoms that repeats every 12.9 Å, and the atoms were relaxed in the fixed cell.", "The remaining notes are on the crystal's structure and ground state.", "A real form can lie above another if it is made at high pressure or temperature. DFT can also misrank two forms, as r²SCAN puts rutile above anatase, and hcp Co above bcc."], "structure": {"cell": {"a": 5.286}, "sites": [["La", "4a", 0, 0, 0]], "relaxed_in": "r²SCAN", "starting_structure": "a measured one from the Crystallography Open Database"}, "values": {"heat_of_solution_from_its_element_eV": null, "heat_of_solution_at_saturation_eV": null, "change_of_volume_Å3_per_solute_atom": null, "strongest_binding_with_a_neighbouring_vacancy_eV": null}, "ground_state": {"method": "r²SCAN", "program": "dft", "energy_above_hull_meV_per_atom": 12, "magnetic_order": "none"}, "notes_on_the_results": {"notes": ["With the Al on La, a check fails. The crystal itself has a lower form, into which the defect lets it relax. With the atom put back, the supercell of 48 atoms relaxes to 5 meV per atom under the crystal, or 0.24 eV in all. There La has moved furthest, by 0.26 Å, and to within 0.1 Å the space group is P-1. In a metal, so small a gain may come from the sampling of k-points. With a lone vacancy of La, a check fails. The crystal itself has a lower form, into which the defect lets it relax. With the atom put back, the supercell of 48 atoms relaxes to 5 meV per atom under the crystal, or 0.24 eV in all. There La has moved furthest, by 0.26 Å, and to within 0.1 Å the space group is P-1. In a metal, so small a gain may come from the sampling of k-points. So the numbers below are only as calculated, and none counts as a value.", "Its heat of solution is −0.55 eV, counted from fcc Al (space group Fm-3m), so dissolving it gives off heat. At saturation the heat is 0.48 eV, with a chemical potential, counted from the element at 0 K, of −1.04 eV for Al, in equilibrium with elemental La and solid La₃Al from the Materials Project. The higher the heat at saturation, the less dissolves.", "Relaxing moves the nearest atoms: 12 La by 0.06 to 0.27 Å inwards. The Al ends 0.04 Å off the site, and as nearest neighbours has 12 La at 3.48 to 3.65 Å. By the cell's stress and the host's bulk modulus, each atom of Al would shrink the crystal by 33.8 Å³, or 92% of a mean atom's volume. For the fixed cell's strain, 0.03 eV has been taken off its energy there. For a large misfit, larger cells changed the heats by up to 0.2 eV in our three tests, and may change them by more. The solute is set against the supercell relaxed without it, which lies 0.24 eV under the undistorted crystal. This state has no moments, and no run started with one on the solute.", "Its binding energy with a vacancy of La at 3.74 Å is 0.09 eV, so they attract. There the Al moves 0.19 Å away from the empty site. That is counted from the solute and the vacancy in cells of their own, with every cell corrected for its strain. Each cell is also set against the host as that relaxes once the cell's defects are undone. Against the undistorted host, the binding of 0.09 eV would be −0.13 eV.", "No site between the atoms was calculated. Each cell was relaxed again after the Al, or a lone vacancy's neighbour, had been pushed 0.3 Å off its place, so that no symmetry could hold it. That lowered the cell's energy by 0.12 eV for the lone Al and 0.44 eV for the lone vacancy of La, and the results above are for those forms. A lower form may still have been missed. Zero-point motion and the entropy of vibrations are left out.", "The remaining notes are on the crystal's structure and ground state.", "Another structure of this formula, a measured one (COD 9008525) in space group P6_3/mmc, lies 11 meV per atom below the crystal."]}, "run_times": {"this_property": ["Choice of a supercell: 5 s on 16 vCPUs (AMD EPYC).", "r²SCAN single point (1 atom, 4,800 k-points): 29 s on 4 vCPUs (AMD EPYC).", "r²SCAN single point, 2 runs (1 atom, 4,800 k-points): 25 to 26 s each on 4 vCPUs (AMD EPYC).", "r²SCAN single point, 4 runs (100 k-points): from 2.5 min to 4.2 min (both of those: 48 atoms) on 16 vCPUs (AMD EPYC), summing to 14 min.", "r²SCAN relaxation in a fixed cell, 10 runs (12 k-points): from 54 s (48 atoms, 4 steps) to 5.0 min (47 atoms, 12 steps) on 16 vCPUs (AMD EPYC), summing to 24 min.", "r²SCAN single point, 6 runs (100 k-points): from 12 min (48 atoms) to 17 min (47 atoms) on 16 vCPUs (AMD EPYC), summing to 89 min.", "r²SCAN relaxation in a fixed cell (47 atoms, 12 k-points, 8 steps): 2.1 min on 16 vCPUs (AMD EPYC).", "Together these used 35 vCPU-hours.", "Its runs, timed or not, include those on the perfect crystal, but not any shared ones behind its elements' energies and its competing phases."]}}